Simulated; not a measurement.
{"step": "Al(CH3CH(CH2)CH3)3* → Al(CH3CH(CH2)CH3)2* + CH3CH(CH2)CH3*", "abbreviations": {"CH3CH(CH2)CH3": "isobutyl, C4H9"}, "face": "D0₂₃-ZrAl₃(110)", "about": "Part of a network of reactions for the thermal atomic layer deposition of ZrAl3 on itself. The slab was cut from the crystal at rev-vdW-DF2's lattice (a = 4.007, c = 17.296 Å), and is 8.6 Å thick, with its lowest 57% of atoms held and Al outermost. In rev-vdW-DF2 it had the lowest surface energy of 26 endings of 5 low-index faces that aren't polar, each in its smallest cell, at chemical potentials midway between those of the film's equilibria with its two neighbouring solids. In rev-vdW-DF2's tests of this slab with Cl, CO and an adatom, a finer k-mesh than the energies' moved an energy of adsorption by up to 0.03 eV (1.9%), a wider cell (where the site was the same) by 0.01 eV (0.7%), and more held layers by 0.05 eV (3.6%), where the percentages are of those energies' mean size. The film is taken to be this form of the crystal, though it may grow in another, or be amorphous.", "method": "Plane-wave PAW DFT in our DFT code. rev-vdW-DF2 made the structures and vibrations, from starts that learned potentials proposed, and r²SCAN+rVV10, optB88-vdW and RPBE are single points on those structures. optB88-vdW is close kin to rev-vdW-DF2, so their agreement shows little, and RPBE has no dispersion, so it binds large fragments too weakly. A star marks what is adsorbed. Each fragment is alone in its cell on a clean face, where a film that grows is crowded and rough. Energies are electronic, with no zero-point energy unless they say so. The slab is Al110Zr30, with its lowest 80 atoms held, in a cell of 2.45 nm² by 27.5 Å, with a dipole correction. Its k-mesh is 2×2 shifted for structures and 2×2 shifted for energies, which are extrapolated from a Gaussian smearing of 0.2 eV. Each energy had a search for lower electronic states. rev-vdW-DF2's also tested for a magnet, and the other methods have spin only where it found one. Wavenumbers are with the slab held still, so by the reduced mass the stretch of a bond to one of its atoms is too low, by up to about half where that atom is much the lighter. Reactants and products are each at their lowest found, and apart, from runs that aren't among those timed here. For a metal complex that any cycle doses, a whole silane, H2, O2, O3 and N2O, that is only among the forms in which it lands from the gas. Free molecules and solids were relaxed in rev-vdW-DF2 too, in cells and meshes of their own, and each method has one cutoff for them and the slab. Atoms count as bonded within 1.22 times the sum of their covalent radii plus 0.1 Å, and hollows of different stacking aren't told apart.", "search": "The learned potential PET-MAD began 18 scans and 40 guesses with the bonds half made, and refined the lowest, which it also tried at 24 other places. Another learned potential climbed from 32 copies of the lowest tops. DFT tried 3 of the lowest paths, and a lower one may exist. Moves between sites and conformers are taken to be faster than the step. One calculator jumped between all these structures, which is the likely cause of any warning on its trajectory's energy.", "known_errors": ["Against 15 barriers of small molecules on Ru, Rh, Ir and NiAl, derived from measurements (three are those of functionals that match molecular beams, one of them RPBE), the mean absolute error was 0.41 eV (46% of the mean size) in rev-vdW-DF2, 0.50 (55%) in r²SCAN+rVV10, 0.35 (39%) in optB88-vdW and 0.16 (18%) in RPBE. On average rev-vdW-DF2 put the 7 from the gas 0.56 eV (77%) too low, the 5 splittings on the surface 0.29 eV (31%) too low and the 3 recombinations 0.28 eV (22%) too high. In rev-vdW-DF2, 29 differences between them of over 0.2 eV (0.87 on average) were 58% off, and 86% had the right sign. So rev-vdW-DF2 missed our pass mark (0.2 eV and 25%, with differences under 50% off and 85% right in sign). RPBE met it. Trends between faces are barely tested. No measured case had a halogen, a precursor or a large ligand, or was on Mo or a silicide.", "In all 26 whole reactions that were checked against tabulated enthalpies (of metal halides, carbonyls and RuO₄), all four methods put the way from the gaseous precursor to the film too far uphill, by a mean 1.6 to 1.9 eV a molecule (47% to 57% of the mean size). Their spread doesn't show this error, and how it's shared among the steps is unknown.", "A random 162 steps were searched again on PET-MAD alone, about three times as hard and from another seed. In rev-vdW-DF2 its top was over 0.1 eV lower (about 14% of a typical barrier) in 24, and that much higher in 11. Only 10 of the lower ones were converged saddles that lead to the products, and those were at most 0.5 eV lower.", "As a test of the program alone, VASP made r²SCAN+rVV10 single points on the same structures for 1099 steps of smaller fragments without spin. Its barriers differed from our DFT code's by a mean 0.004 eV (0.6% of their mean size), and by at most 0.03."], "outcome": "On the lowest proposed path DFT found no saddle, and its start relaxed straight to the products. The top is no stationary point: DFT relaxed it with its reacting coordinates held where PET-MAD's path was highest, and with springs on any other bond within the adsorbate that was about to part.", "top_above_the_free_molecule_eV": {"rev-vdW-DF2": -1.52, "r²SCAN+rVV10": -1.63, "optB88-vdW": -1.57, "RPBE": 0.27, "range": "1.90 eV, 152% of their mean size (0.11 eV without RPBE)", "signs": "differ, but only by RPBE's"}, "rates": {"about": "By transition-state theory, at kT/h over the highest in free energy of the top and the two sides, with no tunnelling, diffusion or count of equivalent paths. Where two fragments meet, a constant is per site, and is to be multiplied by both coverages. The adsorbate's atoms vibrate harmonically on a rigid slab, with imaginary modes and those under 50 cm⁻¹ raised to that, which understates the entropy of what is loosely bound.", "°C": [200, 300, 400], "backward": {"rev-vdW-DF2_zero_point_change_to_the_top_eV": 0.03, "rev-vdW-DF2_prefactor_over_the_top_at_300_°C_per_s": "3.9e+11", "log10_rate_constant_per_s": {"rev-vdW-DF2": [9.0, 9.5, 9.8], "r²SCAN+rVV10": [9.7, 10.0, 10.2], "optB88-vdW": [9.4, 9.8, 10.0], "RPBE": [6.2, 7.2, 7.8], "range": [3.5, 2.8, 2.4], "range_without_RPBE": [0.7, 0.5, 0.4]}}}, "in_rev-vdW-DF2": {"apart": {"Al(CH3CH(CH2)CH3)2*": "Al to 3 Al and 1 Zr; C to 1 Al", "CH3CH(CH2)CH3*": "C to 1 Al"}, "along_the_path": {"top": {"eV_against_the_top_on_the_structures_mesh": 0.0, "parting_Al1–C28_Å": 2.57, "bonded": "Al to 2 Al and 1 Zr; C to 1 Al (×2)"}, "after": {"eV_against_the_top_on_the_structures_mesh": -0.09, "parting_Al1–C28_Å": 3.38, "bonded": "Al to 3 Al and 1 Zr; C to 1 Al (×2)"}}, "at_the_top": {"bonds_to_the_slab_Å": {"Al1–Al(s)": [2.65, 2.68], "Al1–Zr(s)": [3.03], "C2–Al(s)": [2.42], "C28–Al(s)": [2.1]}, "own_bonds_Å": {"Al1–C2": 2.14, "C2–C5": 1.55, "C5–C7": 1.53, "C5–C11": 1.53, "Al1–C15": 2.0, "C15–C18": 1.53, "C18–C20": 1.53, "C18–C24": 1.53, "C28–C31": 1.55, "C31–C33": 1.53, "C31–C37": 1.53}, "bader_charge_e": -1.12, "bader_charges_e": {"Al1": 1.28, "C2": -0.77, "C5": 0.09, "C7": 0.02, "C11": 0.01, "C15": -0.64, "C18": 0.08, "C20": 0.01, "C24": 0.03, "C28": -0.72, "C31": 0.07, "C33": 0.01, "C37": 0.02}, "work_function_eV": {"clean": 4.21, "with_it": 3.92}, "d_band_centre_of_the_bonded_atoms_when_clean_eV": 1.24, "largest_move_of_a_slab_atom_Å": 0.19, "wavenumbers_cm-1": "31 35 44 49 57 61 76 82 86 92 106 112 122 141 163 183 205 219 234 240 242 265 270 279 294 317 340 361 380 391 391 406 429 508 513 569 605 619 637 786 789 808 887 894 895 919 920 933 936 941 945 988 992 1002 1047 1050 1060 1134 1141 1146 1159 1163 1173 1178 1196 1209 1254 1276 1296 1303 1304 1307 1342 1342 1345 1357 1361 1361 1367 1380 1385 1414 1427 1430 1430 1433 1435 1444 1444 1446 1447 1450 1452 2639 2756 2849 2880 2883 2902 2913 2919 2919 2921 2922 2924 2927 2928 2959 2975 2978 2984 2985 2986 2990 2990 2991 2991 2993 3001 3001", "structure_Å": "Al1 0.00 0.00 1.57; C2 -0.48 1.89 2.45; H3 -0.62 2.90 2.00; H4 0.46 2.04 3.01; C5 -1.64 1.75 3.48; H6 -1.38 0.91 4.15; C7 -1.73 3.01 4.34; H8 -2.50 2.91 5.12; H9 -0.78 3.24 4.83; H10 -2.00 3.89 3.72; C11 -2.99 1.44 2.85; H12 -2.96 0.55 2.19; H13 -3.35 2.28 2.23; H14 -3.76 1.25 3.62; C15 -0.50 -1.33 2.99; H16 -0.10 -0.96 3.96; H17 -1.60 -1.22 3.07; C18 -0.16 -2.81 2.85; H19 -0.42 -3.14 1.81; C20 1.33 -3.10 3.05; H21 1.95 -2.58 2.30; H22 1.66 -2.76 4.05; H23 1.54 -4.18 2.97; C24 -1.02 -3.70 3.76; H25 -2.09 -3.54 3.57; H26 -0.82 -3.46 4.82; H27 -0.79 -4.77 3.61; C28 2.47 0.35 2.22; H29 2.88 -0.68 2.23; H30 1.71 0.33 3.03; C31 3.58 1.33 2.70; H32 4.29 1.49 1.86; C33 3.02 2.70 3.09; H34 2.44 3.15 2.27; H35 3.84 3.39 3.34; H36 2.37 2.62 3.98; C37 4.37 0.71 3.86; H38 3.71 0.51 4.72; H39 4.84 -0.24 3.56; H40 5.17 1.39 4.20; Zr(s) -0.15 -0.38 -1.43; Al(s) -0.31 2.15 0.06; Al(s) 2.17 0.69 0.17"}}, "notes": ["Al(CH3CH(CH2)CH3)3* has no energy, as it relaxed to Al(CH3CH(CH2)CH3)* + 2 CH3CH(CH2)CH3*.", "Whatever has over nine atoms other than H is in a wider cell than the rest. Each energy is taken against its own cell's clean slab."], "run_times": ["a search for a fragment's poses with the learned potential PET-MAD (180 atoms): 4,006 s on 16 vCPUs (Intel Xeon).", "a search for a step's saddles with the learned potential PET-MAD (180 atoms): 1,573 s on 16 vCPUs (Intel Xeon).", "rev-vdW-DF2 search for a saddle and its ends in our DFT code, with the learned potential PET-MAD choosing the steps, 2 runs (180 atoms): 339 to 1,599 s each on 16 vCPUs (AMD EPYC).", "rev-vdW-DF2 relaxation of a slab in our DFT code (140 atoms): 65 s on 16 vCPUs (AMD EPYC).", "rev-vdW-DF2 single point on a slab in our DFT code, with a search for lower electronic states, 3 runs (140 to 180 atoms): 54 to 587 s each on 16 vCPUs (AMD EPYC, Intel Xeon).", "r²SCAN+rVV10 single point on a slab in our DFT code, with a search for lower electronic states, 2 runs (140 to 180 atoms): 177 to 318 s each on 16 vCPUs (AMD EPYC, Intel Xeon).", "optB88-vdW single point on a slab in our DFT code, with a search for lower electronic states, 2 runs (140 to 180 atoms): 84 to 87 s each on 16 vCPUs (AMD EPYC, Intel Xeon).", "RPBE single point on a slab in our DFT code, with a search for lower electronic states, 2 runs (140 to 180 atoms): 33 to 40 s each on 16 vCPUs (AMD EPYC).", "searches for saddles and their ends with a learned potential, and not DFT (180 atoms): 24 s on one shared H100.", "rev-vdW-DF2 force constants of an adsorbate by finite differences in our DFT code, 7 runs (180 atoms): 1,144 to 3,062 s each on 16 vCPUs (AMD EPYC, Intel Xeon)."]}